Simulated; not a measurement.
{"formula": "Li2Te2O5", "space_group": "P2_1/c", "property": "lattice thermal conductivity", "of": {"temperature_K": 300}, "method": {"name": "the phonons' Boltzmann equation with three-phonon, four-phonon and isotope scattering, and wave-like tunnelling between branches, on forces from r²SCAN+rVV10", "program": "The DFT code, phono3py 4.13 and FourPhonon 1.3, with our own scripts for the force constants", "known_error": "Our test against measurement left out runs that failed such a check."}, "notes": ["An element's sites are numbered in the order in which the structure lists them.", "Wavevectors q are in the reciprocal axes of the conventional cell.", "The values leave out spin–orbit coupling.", "The remaining notes are on the crystal's structure and ground state.", "The gap in r²SCAN+rVV10 is typically 20 to 30% too narrow, by our tests."], "caution": "Some of these results are doubtful; see the notes after them.", "structure": {"cell": {"a": 10.273, "b": 4.66, "c": 12.115, "beta": 123.03}, "sites": [["Li", "4e", 0.075, 0.2129, 0.4883], ["Li", "4e", 0.0767, 0.6952, 0.8266], ["Te", "4e", 0.3065, 0.1873, 0.8773], ["Te", "4e", 0.3065, 0.6901, 0.6526], ["O", "4e", 0.1105, 0.2261, 0.3427], ["O", "4e", 0.1125, 0.7156, 0.0069], ["O", "4e", 0.2402, 0.6745, 0.2912], ["O", "4e", 0.244, 0.1769, 0.1726], ["O", "4e", 0.3832, 0.5085, 0.5475]], "relaxed_in": "r²SCAN+rVV10", "starting_structure": "a measured one from the Crystallography Open Database"}, "values": {"conductivity_W_per_m_K": null}, "ground_state": {"method": "r²SCAN+rVV10", "program": "dft", "energy_above_hull_meV_per_atom": 0, "magnetic_order": "none"}, "notes_on_the_results": {"notes": ["The conductivity isn't settled, since much of the heat would pass by tunnelling between modes, which this method overestimates in a crystal of weakly bound layers, chains or molecules.", "The solution itself came to 2.58 W/(m K), as a mean over directions. That and the figures below may be far off, and count as no values. The force constants were fitted to the forces in 70 randomly displaced supercells, with Born charges found by perturbation theory with r²SCAN.", "By direction, the solution came to 2.23 W/(m K) along a, 2.49 along b and 3.81 along c, and its principal values are 1.44, 2.49 and 3.82. The lowest lies 2° from the normal to b and c. Across weak bonds the value is the least sure: in three layered crystals, other random supercells moved it by 11 to 24%, and the ratio of the best direction to the worst by up to 37%.", "The heat capacity is 2.35 MJ/(m³ K). In displacements as large as classical thermal motion's, the cubic forces are 17% of the harmonic ones. The strongest bonds set that figure, which says little of a loosely held atom. Over all the modes, most of which carry little heat, the phonons' widths are on average 3.1% of their frequencies. Four-phonon collisions make 9% of the scattering of those that carry the heat.", "Half of the heat is carried by phonons below 40 cm⁻¹, and nine tenths below 198, in a spectrum that reaches 816. Half is carried by free paths of over 27 nm, in modes that hold 0.64% of the heat capacity. Half is carried by phonons that are faster than 2.0 km/s, and half by those that live longer than 9.0 ps. These medians follow whichever modes still carry the heat, so more scattering can raise them. Those figures are of the mean over directions. In the worst one, half of the heat is carried by modes that hold 0.14% of the heat capacity, and the carriers' velocities have a median component that way of 1.6 km/s, and their lifetimes a median of 21 ps. In the best, those are 0.48%, 1.8 km/s and 8.8 ps.", "By frequency, in steps of 50 cm⁻¹ from zero, the shares of the heat are 60, 20, 6, 3, 3, 2 and 1%, with 4% above 350. By branch, counted from the lowest at each wavevector, the first 6 carry 21, 25, 15, 6, 3 and 3%, and the other 102 together 28%.", "These are the 8 modes with the largest shares of the heat on this mesh of 135 wavevectors, each with its number of equivalent wavevectors, its frequency, speed and lifetime, and their joint share: branch 2 at q = (1/5, 0, −1/3), ×2, 34 cm⁻¹, 3.3 km/s, 25 ps, 3.7%; branch 3 at q = (0, 1/9, 0), ×2, 29 cm⁻¹, 3.4 km/s, 26 ps, 3.3%; branch 2 at q = (1/5, 1/9, −1/3), ×4, 30 cm⁻¹, 3.0 km/s, 18 ps, 3.2%; branch 1 at q = (1/5, 0, 0), ×2, 13 cm⁻¹, 1.7 km/s, 110 ps, 3.1%; branch 2 at q = (1/5, 1/9, 0), ×4, 31 cm⁻¹, 3.1 km/s, 18 ps, 3.1%; branch 3 at q = (1/5, 1/9, 0), ×4, 33 cm⁻¹, 3.2 km/s, 15 ps, 2.8%; branch 3 at q = (1/5, 0, 0), ×2, 26 cm⁻¹, 3.0 km/s, 25 ps, 2.4%; branch 3 at q = (1/5, 0, −1/3), ×2, 49 cm⁻¹, 4.4 km/s, 8.8 ps, 2.3%. The modes nearest Γ also stand for the longer waves that the mesh misses, so their shares, and those of the lowest frequencies, depend on the mesh.", "It would be 8% higher without four-phonon scattering, 1% higher with one isotope of each element, and the same by relaxation times. Tunnelling between modes gives 21% of it, or 0.53 W/(m K), which is left out of the shares of the heat above. Our own correction for the longest sound waves, which phono3py's mesh samples poorly, gives 14% of the conductivity. In grains of 100 nm, whose walls scatter every phonon, it is 2.05 W/(m K), or 79% as much. That includes 0.53 W/(m K) of tunnelling, which was calculated again with the walls' scattering added to the modes' widths. Of the heat in those grains, tunnelling aside, half is carried below 52 cm⁻¹ and nine tenths below 237, and the lowest three branches carry 50%. With tunnelling, the conductivity within such a grain is 1.70 W/(m K) along a, 2.03 along b and 3.13 along c. Tunnelling isn't calculated again for the mean values without four-phonon scattering and with one isotope of each element, but is held at 0.53 W/(m K).", "By the fitted force constants, the lowest optical mode at Γ is 48 cm⁻¹, moving the atoms mostly along c, with 78% of its kinetic energy on Te (40% on Te2 and 38% on Te1) and 21% on O; and the lowest mode of the waves that double the cell, at q = (1/2, 0, 0), is 28 cm⁻¹, moving the atoms mostly along b, with 72% of its kinetic energy on Te (38% on Te2 and 34% on Te1) and 23% on O. Under 40 cm⁻¹ the fit can be off by tens of cm⁻¹, and can hide a weak instability. A mode can be low because its atoms are heavy, so these shares needn't show which atom is held most loosely.", "A separate calculation of its harmonic spectrum, by frozen waves, found no imaginary mode at its own wavevectors."]}, "run_times": {"this_property": ["Drawing of randomly displaced supercells: 4 s on 4 vCPUs (Intel Xeon).", "r²SCAN+rVV10 single point, 74 runs: from 7 s (108 atoms, 2 k-points) to 46 s (180 atoms, 6 k-points) on 16 vCPUs, summing to 23 min.", "r²SCAN DFPT permittivity and Born charges with their ground state (36 atoms, 24 k-points, further k-points of its own for the field's response): 29 s on 16 vCPUs (AMD EPYC).", "phono3py and FourPhonon, phonon Boltzmann transport with three-phonon scattering and randomly sampled four-phonon processes, after a fit of force constants to given forces (36 atoms, 135 three-phonon q-points): 23 min on 16 vCPUs (AMD EPYC).", "Together these used 12 vCPU-hours."]}}